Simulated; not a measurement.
{"formula": "K2Sc2SnO6", "space_group": "C2/m", "property": "relaxed structure and formation energy", "method": {"name": "r²SCAN", "program": "dft", "known_error": "On oxides and halides in our tests, it missed measured formation enthalpies by 0.07 eV per atom and volumes by 1% on average. Its competing phases and elements may have used any of our builds. Put on one zero, their energies agreed within 0.13 meV per atom in nine of ten, but about one magnetic run in fifty ended in another state."}, "notes": ["A learned potential took the relaxation's first steps, and DFT finished it. No distortion of lower symmetry was looked for, except any that an order of spins or orbitals brings, so the crystal may be unstable against one.", "The values with spin–orbit coupling rest on a further run, with no atom moved. All the others leave it out.", "The hull is built from a list of measured and predicted phases of these elements, in the same method. Most of those were relaxed by a learned potential and then loosely by DFT, which in a few left the potential's cell as it was.", "In our tests the cohesive energies of 22 transition metals missed by 0.4 eV per atom on average, and a compound carries its elements' errors in proportion.", "A label such as O1 counts that element's sites, in the structure's order.", "Our list of phases has no other structure of this formula, so none was compared.", "The gap in r²SCAN is typically 20 to 30% too narrow, by our tests."], "structure": {"cell": {"a": 5.515, "b": 9.52, "c": 6.528, "beta": 106.62}, "sites": [["K", "4g", 0, 0.1685, 0], ["Sc", "4h", 0, 0.3343, 0.5], ["Sn", "2c", 0, 0, 0.5], ["O", "4i", 0.2659, 0, 0.3302], ["O", "8j", 0.2195, 0.166, 0.6705]], "relaxed_in": "r²SCAN", "before_relaxation": {"source": "a calculated one from the Alexandria database", "space_group": "C2/m", "cell": {"a": 5.576, "b": 9.631, "c": 6.601, "beta": 106.62}, "sites": [["K", "4g", 0, 0.1684, 0], ["Sc", "4h", 0, 0.3343, 0.5], ["Sn", "2c", 0, 0, 0.5], ["O", "4i", 0.2671, 0, 0.3301], ["O", "8j", 0.2201, 0.1668, 0.6705]]}}, "values": {"formation_energy_eV_per_atom": -2.729, "energy_above_hull_meV_per_atom": 8, "cohesive_energy_eV_per_atom": 5.46, "band_gap_eV": 4.29, "gap_is_direct": false, "least_direct_gap_eV": 4.51, "density_g_per_cm3": 3.87, "volume_Å3_per_atom": 14.93, "magnetic_order": "none", "formation_energy_with_spin_orbit_eV_per_atom": -2.727, "band_gap_with_spin_orbit_eV": 4.29, "least_direct_gap_with_spin_orbit_eV": 4.49, "dimensions_of_bonding": 3, "is_polar": false, "nearest_neighbours_Å": {"Sn–O": 2.08, "Sc–O": 2.12, "K–O": 2.75}, "neighbours": {"K": "6 O (4 at 2.75 and 2 at 2.76 Å)", "Sc": "6 O (2 at 2.12, 2 at 2.14 and 2 at 2.15 Å) [ScO₆ octahedron, angles 81 to 99°]", "Sn": "6 O (2 at 2.08 and 4 at 2.10 Å) [SnO₆ octahedron, angles 83 to 97°]", "O1": "1 Sn at 2.08 Å, 2 Sc at 2.14 Å and 2 K at 2.75 Å", "O2": "1 Sn at 2.10 Å, 2 Sc at 2.12 and 2.15 Å and 2 K at 2.75 and 2.76 Å"}, "shortest_distances_of_other_pairs_Å": {"Sc–Sc": 3.15, "K–K": 3.16, "Sc–Sn": 3.18, "K–Sc": 3.62, "K–Sn": 3.64}, "lowest_mixture_of_other_formulas": [{"formula": "KScO2", "space_group": "R-3m", "share_of_atoms": 0.485, "formation_energy_eV_per_atom": -3.025, "structure_is_from": "the Materials Project"}, {"formula": "K2Sn3O7", "space_group": "Pnma", "share_of_atoms": 0.364, "formation_energy_eV_per_atom": -1.886, "structure_is_from": "the Materials Project"}, {"formula": "Sc2O3", "space_group": "Ia-3", "share_of_atoms": 0.151, "formation_energy_eV_per_atom": -3.857, "structure_is_from": "the Materials Project"}], "energy_above_that_mixture_meV_per_atom": 8}, "notes_on_the_results": {"notes": ["Through its 6 O, Sc shares edges with 3 Sc and 3 Sn. Through its 6 O, Sn shares edges with 6 Sc. That count leaves out K.", "The formation energy is relative to bcc K, hcp Sc (ferromagnetic in r²SCAN, unlike the real metal; the moments lower that metal by about 40 meV per Sc atom), grey Sn and O₂ molecules.", "No moments survive from a start with parallel spins.", "The band gap is indirect, from the zone-boundary point k = (0, 1, 0) to Γ. The least direct gap lies at Γ. Here k is in the reciprocal axes of the conventional cell."]}, "run_times": {"relaxation_and_ground_state": ["The learned potential PET-MAD, first guess at the structure, which DFT may not use (11 atoms): 10 s on 4 vCPUs (Intel Xeon).", "r²SCAN single point, 3 runs (11 atoms): from 11 s (36 k-points) to 16 s (245 k-points) on 4 vCPUs (Intel Xeon), summing to 43 s.", "r²SCAN relaxation (11 atoms, 63 k-points, 5 steps): 9 s on 4 vCPUs (AMD EPYC).", "r²SCAN single point with band energies (11 atoms, 63 k-points, bands at 136 k-points): 12 s on 16 vCPUs (Intel Xeon).", "r²SCAN single point with band energies (11 atoms, 63 k-points, bands at 10 k-points): 11 s on 4 vCPUs (Intel Xeon).", "r²SCAN+SOC single point with band energies (11 atoms, 36 k-points, bands at 11 k-points): 9 s on 16 vCPUs (Intel Xeon).", "Together these used 10 vCPU-minutes."]}}